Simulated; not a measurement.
{"step": "AlH3(N(CH3)3)* → AlH2(N(CH3)3)* + H*", "face": "W(110)", "about": "Part of a network of reactions for the thermal atomic layer deposition of W on itself. The slab was cut from the crystal at rev-vdW-DF2's lattice (a = 3.172 Å), and is 6.7 Å thick, with its lowest 50% of atoms held. In rev-vdW-DF2's tests of this slab with Cl, CO and an adatom, a finer k-mesh than the energies' moved an energy of adsorption by up to 0.04 eV (2.1%), a wider cell (where the site was the same) by 0.010 eV (0.5%), and more held layers by 0.02 eV (0.8%), where the percentages are of those energies' mean size.", "method": "Plane-wave PAW DFT in our DFT code. rev-vdW-DF2 made the structures and vibrations, from starts that learned potentials proposed, and r²SCAN+rVV10, optB88-vdW and RPBE are single points on those structures. optB88-vdW is close kin to rev-vdW-DF2, so their agreement shows little, and RPBE has no dispersion, so it binds large fragments too weakly. A star marks what is adsorbed. Each fragment is alone in its cell on a clean face, where a film that grows is crowded and rough. Energies are electronic, with no zero-point energy unless they say so. The slab is W64, with its lowest 32 atoms held, in a cell of 1.14 nm² by 25 Å, with a dipole correction. Its k-mesh is 3×3 for structures and 3×3 for energies, which are extrapolated from a Gaussian smearing of 0.2 eV. Each energy had a search for lower electronic states. rev-vdW-DF2's also tested for a magnet, and the other methods have spin only where it found one. Wavenumbers are with the slab held still, so by the reduced mass the stretch of a bond to one of its atoms is too low, by up to about half where that atom is much the lighter. Reactants and products are each at their lowest found, and apart, from runs that aren't among those timed here. For a metal complex that any cycle doses, a whole silane, H2, O2, O3 and N2O, that is only among the forms in which it lands from the gas. Free molecules and solids were relaxed in rev-vdW-DF2 too, in cells and meshes of their own, and each method has one cutoff for them and the slab. Atoms count as bonded within 1.22 times the sum of their covalent radii plus 0.1 Å, and hollows of different stacking aren't told apart.", "search": "The learned potential PET-MAD began 18 scans and 40 guesses with the bonds half made, and refined the lowest, which it also tried at 24 other places. Another learned potential climbed from 32 copies of the lowest tops. DFT tried 3 of the lowest paths, and a lower one may exist. Moves between sites and conformers are taken to be faster than the step. One calculator jumped between all these structures, which is the likely cause of any warning on its trajectory's energy.", "known_errors": ["Against 15 barriers of small molecules on Ru, Rh, Ir and NiAl, derived from measurements (three are those of functionals that match molecular beams, one of them RPBE), the mean absolute error was 0.41 eV (46% of the mean size) in rev-vdW-DF2, 0.50 (55%) in r²SCAN+rVV10, 0.35 (39%) in optB88-vdW and 0.16 (18%) in RPBE. On average rev-vdW-DF2 put the 7 from the gas 0.56 eV (77%) too low, the 5 splittings on the surface 0.29 eV (31%) too low and the 3 recombinations 0.28 eV (22%) too high. In rev-vdW-DF2, 29 differences between them of over 0.2 eV (0.87 on average) were 58% off, and 86% had the right sign. So rev-vdW-DF2 missed our pass mark (0.2 eV and 25%, with differences under 50% off and 85% right in sign). RPBE met it. Trends between faces are barely tested. No measured case had a halogen, a precursor or a large ligand, or was on Mo or a silicide.", "In all 26 whole reactions that were checked against tabulated enthalpies (of metal halides, carbonyls and RuO₄), all four methods put the way from the gaseous precursor to the film too far uphill, by a mean 1.6 to 1.9 eV a molecule (47% to 57% of the mean size). Their spread doesn't show this error, and how it's shared among the steps is unknown.", "A random 162 steps were searched again on PET-MAD alone, about three times as hard and from another seed. In rev-vdW-DF2 its top was over 0.1 eV lower (about 14% of a typical barrier) in 24, and that much higher in 11. Only 10 of the lower ones were converged saddles that lead to the products, and those were at most 0.5 eV lower.", "As a test of the program alone, VASP made r²SCAN+rVV10 single points on the same structures for 1099 steps of smaller fragments without spin. Its barriers differed from our DFT code's by a mean 0.004 eV (0.6% of their mean size), and by at most 0.03."], "outcome": "The top is a saddle that was converged on DFT's forces, with a negative curvature along its mode. DFT relaxations from its two sides gave the structures before and after it. Those could stop at 0.05 eV/Å, so either may be a shelf and no true minimum.", "top_above_the_reactants_eV": {"rev-vdW-DF2": 0.09, "r²SCAN+rVV10": 0.09, "optB88-vdW": 0.11, "RPBE": 0.1, "range": "0.02 eV, of values near zero (0.02 eV without RPBE)"}, "top_above_the_free_molecule_eV": {"rev-vdW-DF2": -3.74, "r²SCAN+rVV10": -4.33, "optB88-vdW": -3.57, "RPBE": -2.83, "range": "1.50 eV, 41% of their mean size (0.76 eV without RPBE)", "signs": "agree"}, "reaction_energy_eV": {"rev-vdW-DF2": -0.12, "r²SCAN+rVV10": -0.17, "optB88-vdW": -0.09, "RPBE": -0.15, "range": "0.08 eV, 60% of their mean size (0.08 eV without RPBE)", "signs": "agree"}, "rates": {"about": "By transition-state theory, at kT/h over the highest in free energy of the top and the two sides, with no tunnelling, diffusion or count of equivalent paths. Where two fragments meet, a constant is per site, and is to be multiplied by both coverages. The adsorbate's atoms vibrate harmonically on a rigid slab, with imaginary modes and those under 50 cm⁻¹ raised to that, which understates the entropy of what is loosely bound.", "°C": [200, 300, 400], "forward": {"rev-vdW-DF2_zero_point_change_to_the_top_eV": -0.05, "rev-vdW-DF2_prefactor_over_the_top_at_300_°C_per_s": "9.2e+12", "log10_rate_constant_per_s": {"rev-vdW-DF2": [12.4, 12.6, 12.7], "r²SCAN+rVV10": [12.5, 12.6, 12.7], "optB88-vdW": [12.2, 12.4, 12.5], "RPBE": [12.3, 12.5, 12.6], "range": [0.3, 0.2, 0.2], "range_without_RPBE": [0.3, 0.2, 0.2]}}, "backward": {"rev-vdW-DF2_zero_point_change_to_the_top_eV": -0.02, "rev-vdW-DF2_prefactor_over_the_top_at_300_°C_per_s": "7.7e+12", "log10_rate_constant_per_s": {"rev-vdW-DF2": [10.8, 11.2, 11.5], "r²SCAN+rVV10": [10.2, 10.7, 11.1], "optB88-vdW": [10.9, 11.3, 11.6], "RPBE": [10.3, 10.8, 11.2], "range": [0.7, 0.6, 0.5], "range_without_RPBE": [0.7, 0.6, 0.5]}}, "from_the_gas": {"about": "Of an ideal gas that is trapped at every collision, and then either leaves or takes this step, on 15 sites a nm².", "collisions_per_site_and_s_at_10_Pa": [8600.0, 7800.0, 7200.0], "log10_chance_per_collision": {"rev-vdW-DF2": [0.0, 0.0, 0.0], "r²SCAN+rVV10": [0.0, 0.0, 0.0], "optB88-vdW": [0.0, 0.0, 0.0], "RPBE": [0.0, 0.0, 0.0], "range": [0.0, 0.0, 0.0], "range_without_RPBE": [0.0, 0.0, 0.0]}}}, "in_rev-vdW-DF2": {"apart": {"AlH3(N(CH3)3)*": "Al to 3 W; H to 1 W (×3)", "AlH2(N(CH3)3)*": "Al to 4 W; H to 1 W (×2)", "H*": "H to 3 W"}, "along_the_path": {"before": {"eV_against_the_top_on_the_structures_mesh": -0.09, "parting_Al1–H17_Å": 1.78, "bonded": "Al to 3 W; H to 1 W (×3)"}, "top": {"eV_against_the_top_on_the_structures_mesh": 0.0, "parting_Al1–H17_Å": 2.06, "bonded": "Al to 4 W; H to 1 W (×3)"}, "after": {"eV_against_the_top_on_the_structures_mesh": -0.18, "parting_Al1–H17_Å": 3.29, "bonded": "Al to 4 W; H to 1 W (×2); H to 3 W"}}, "at_the_top": {"bonds_to_the_slab_Å": {"Al1–W(s)": [2.56, 2.6, 2.68, 3.31], "H15–W(s)": [1.85], "H16–W(s)": [1.87], "H17–W(s)": [1.82]}, "own_bonds_Å": {"Al1–N6": 2.0, "C2–N6": 1.49, "N6–C7": 1.49, "N6–C11": 1.49, "Al1–H15": 1.79, "Al1–H16": 1.82}, "bader_charge_e": 0.11, "bader_charges_e": {"Al1": 1.85, "C2": 0.27, "N6": -1.15, "C7": 0.28, "C11": 0.28}, "work_function_eV": {"clean": 5.02, "with_it": 3.03}, "d_band_centre_of_the_bonded_atoms_when_clean_eV": 0.0, "largest_move_of_a_slab_atom_Å": 0.11, "wavenumbers_cm-1": "461i 43 48 59 143 158 181 238 254 279 289 295 404 409 411 412 545 562 625 799 974 977 1031 1037 1085 1086 1129 1224 1226 1227 1392 1394 1408 1425 1433 1434 1435 1453 1455 1465 1485 1618 2930 2935 2939 3014 3017 3019 3037 3046 3047", "structure_Å": "Al1 0.00 0.00 1.96; C2 -1.33 0.98 4.28; H3 -2.20 0.43 3.90; H4 -1.29 1.96 3.78; H5 -1.40 1.11 5.37; N6 -0.09 0.22 3.95; C7 -0.13 -1.12 4.58; H8 -0.18 -1.02 5.68; H9 0.77 -1.69 4.31; H10 -1.02 -1.67 4.22; C11 1.11 0.97 4.42; H12 1.07 1.07 5.52; H13 1.13 1.96 3.95; H14 2.02 0.42 4.13; H15 -1.32 -1.20 1.90; H16 1.45 -1.10 1.92; H17 1.44 1.42 1.60; W(s) -1.36 -1.12 0.04; W(s) -2.22 1.52 0.03; W(s) 1.49 -1.17 0.06; W(s) 0.55 1.59 0.03"}}, "doubts": ["Some of these results are doubtful; see the notes after them."], "notes_on_the_results": {"doubts": ["On PET-MAD the molecule broke as it landed in 30 of 112 tries, so it probably also has a faster way to split than this one."]}, "run_times": ["a search for a fragment's poses with the learned potential PET-MAD (81 atoms): 1,148 s on 16 vCPUs (Intel Xeon).", "a search for a step's saddles with the learned potential PET-MAD (81 atoms): 788 s on 16 vCPUs (Intel Xeon).", "rev-vdW-DF2 search for a saddle and its ends in our DFT code, with the learned potential PET-MAD choosing the steps, 2 runs (81 atoms): 785 to 2,307 s each on 16 vCPUs (AMD EPYC, Intel Xeon).", "rev-vdW-DF2 relaxation of a slab in our DFT code (64 atoms): 78 s on 16 vCPUs (Intel Xeon).", "rev-vdW-DF2 single point on a slab in our DFT code, with a search for lower electronic states, 3 runs (64 to 81 atoms): 122 to 448 s each on 16 vCPUs (AMD EPYC, Intel Xeon).", "r²SCAN+rVV10 single point on a slab in our DFT code, with a search for lower electronic states, 2 runs (64 to 81 atoms): 151 to 290 s each on 16 vCPUs (AMD EPYC, Intel Xeon).", "optB88-vdW single point on a slab in our DFT code, with a search for lower electronic states, 2 runs (64 to 81 atoms): 45 to 209 s each on 16 vCPUs (AMD EPYC, Intel Xeon).", "RPBE single point on a slab in our DFT code, with a search for lower electronic states, 2 runs (64 to 81 atoms): 29 to 62 s each on 16 vCPUs (AMD EPYC).", "searches for saddles and their ends with a learned potential, and not DFT (81 atoms): 23 s on one shared H100.", "rev-vdW-DF2 force constants of an adsorbate by finite differences in our DFT code, 3 runs (81 atoms): 1,379 to 2,431 s each on 16 vCPUs (AMD EPYC, Intel Xeon)."]}